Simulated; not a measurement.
{"step": "Al(C2H5)2Cl* → Al(C2H5)2* + Cl*", "face": "Ni₂Al₃(10-11)", "about": "Part of a network of reactions for the thermal atomic layer deposition of Ni2Al3 on itself. The slab was cut from the crystal at rev-vdW-DF2's lattice (a = 4.023, c = 4.895 Å), and is 8.5 Å thick, with its lowest 56% of atoms held and Al outermost. In rev-vdW-DF2 it had the lowest surface energy of 27 endings of 9 low-index faces that aren't polar, each in its smallest cell, at chemical potentials midway between those of the film's equilibria with its two neighbouring solids. In rev-vdW-DF2's tests of this slab with Cl, CO and an adatom, a finer k-mesh than the energies' moved an energy of adsorption by up to 0.01 eV (0.9%), a wider cell (where the site was the same) by 0.01 eV (0.9%), and more held layers by 0.04 eV (2.9%), where the percentages are of those energies' mean size.", "method": "Plane-wave PAW DFT in our DFT code. rev-vdW-DF2 made the structures and vibrations, from starts that learned potentials proposed, and r²SCAN+rVV10, optB88-vdW and RPBE are single points on those structures. optB88-vdW is close kin to rev-vdW-DF2, so their agreement shows little, and RPBE has no dispersion, so it binds large fragments too weakly. A star marks what is adsorbed. Each fragment is alone in its cell on a clean face, where a film that grows is crowded and rough. Energies are electronic, with no zero-point energy unless they say so. The slab is Al60Ni30, with its lowest 50 atoms held, in a cell of 1.21 nm² by 27.5 Å, with a dipole correction. Its k-mesh is 2×2 shifted for structures and 3×3 for energies, which are extrapolated from a Gaussian smearing of 0.2 eV. Each energy had a search for lower electronic states. rev-vdW-DF2's also tested for a magnet, and the other methods have spin only where it found one. Wavenumbers are with the slab held still, so by the reduced mass the stretch of a bond to one of its atoms is too low, by up to about half where that atom is much the lighter. Reactants and products are each at their lowest found, and apart, from runs that aren't among those timed here. Free molecules and solids were relaxed in rev-vdW-DF2 too, in cells and meshes of their own, and each method has one cutoff for them and the slab. Atoms count as bonded within 1.22 times the sum of their covalent radii plus 0.1 Å, and hollows of different stacking aren't told apart.", "search": "The learned potential PET-MAD began 18 scans and 40 guesses with the bonds half made, and refined the lowest, which it also tried at 24 other places. Another learned potential climbed from 32 copies of the lowest tops. DFT tried 3 of the lowest paths, and a lower one may exist. Moves between sites and conformers are taken to be faster than the step. One calculator jumped between all these structures, which is the likely cause of any warning on its trajectory's energy.", "known_errors": ["Against 15 barriers of small molecules on Ru, Rh, Ir and NiAl, derived from measurements (three are those of functionals that match molecular beams, one of them RPBE), the mean absolute error was 0.41 eV (46% of the mean size) in rev-vdW-DF2, 0.50 (55%) in r²SCAN+rVV10, 0.35 (39%) in optB88-vdW and 0.16 (18%) in RPBE. On average rev-vdW-DF2 put the 7 from the gas 0.56 eV (77%) too low, the 5 splittings on the surface 0.29 eV (31%) too low and the 3 recombinations 0.28 eV (22%) too high. In rev-vdW-DF2, 29 differences between them of over 0.2 eV (0.87 on average) were 58% off, and 86% had the right sign. So rev-vdW-DF2 missed our pass mark (0.2 eV and 25%, with differences under 50% off and 85% right in sign). RPBE met it. Trends between faces are barely tested. No measured case had a halogen, a precursor or a large ligand, or was on Mo or a silicide.", "In all 26 whole reactions that were checked against tabulated enthalpies (of metal halides, carbonyls and RuO₄), all four methods put the way from the gaseous precursor to the film too far uphill, by a mean 1.6 to 1.9 eV a molecule (47% to 57% of the mean size). Their spread doesn't show this error, and how it's shared among the steps is unknown.", "A random 162 steps were searched again on PET-MAD alone, about three times as hard and from another seed. In rev-vdW-DF2 its top was over 0.1 eV lower (about 14% of a typical barrier) in 24, and that much higher in 11. Only 10 of the lower ones were converged saddles that lead to the products, and those were at most 0.5 eV lower.", "As a test of the program alone, VASP made r²SCAN+rVV10 single points on the same structures for 1099 steps of smaller fragments without spin. Its barriers differed from our DFT code's by a mean 0.004 eV (0.6% of their mean size), and by at most 0.03."], "outcome": "The top is a saddle that was converged on DFT's forces, with a negative curvature along its mode. DFT relaxations from its two sides gave the structures before and after it. Those could stop at 0.05 eV/Å, so either may be a shelf and no true minimum.", "top_above_the_reactants_eV": {"rev-vdW-DF2": 0.24, "r²SCAN+rVV10": 0.18, "optB88-vdW": 0.32, "RPBE": 0.29, "range": "0.14 eV, 54% of their mean size (0.14 eV without RPBE)"}, "top_above_the_free_molecule_eV": {"rev-vdW-DF2": -1.6, "r²SCAN+rVV10": -1.73, "optB88-vdW": -1.63, "RPBE": -0.59, "range": "1.14 eV, 82% of their mean size (0.13 eV without RPBE)", "signs": "agree"}, "reaction_energy_eV": {"rev-vdW-DF2": -0.16, "r²SCAN+rVV10": -0.31, "optB88-vdW": -0.05, "RPBE": -0.15, "range": "0.26 eV, 155% of their mean size (0.26 eV without RPBE)", "signs": "agree"}, "rates": {"about": "By transition-state theory, at kT/h over the highest in free energy of the top and the two sides, with no tunnelling, diffusion or count of equivalent paths. Where two fragments meet, a constant is per site, and is to be multiplied by both coverages. The adsorbate's atoms vibrate harmonically on a rigid slab, with imaginary modes and those under 50 cm⁻¹ raised to that, which understates the entropy of what is loosely bound.", "°C": [200, 300, 400], "forward": {"rev-vdW-DF2_zero_point_change_to_the_top_eV": 0.02, "rev-vdW-DF2_prefactor_over_the_top_at_300_°C_per_s": "8.2e+11", "log10_rate_constant_per_s": {"rev-vdW-DF2": [9.1, 9.6, 10.0], "r²SCAN+rVV10": [9.8, 10.2, 10.4], "optB88-vdW": [8.3, 8.9, 9.4], "RPBE": [8.7, 9.2, 9.6], "range": [1.5, 1.3, 1.0], "range_without_RPBE": [1.5, 1.3, 1.0]}}, "backward": {"rev-vdW-DF2_zero_point_change_to_the_top_eV": 0.01, "rev-vdW-DF2_prefactor_over_the_top_at_300_°C_per_s": "1.8e+12", "log10_rate_constant_per_s": {"rev-vdW-DF2": [7.8, 8.6, 9.1], "r²SCAN+rVV10": [6.9, 7.8, 8.5], "optB88-vdW": [8.1, 8.8, 9.3], "RPBE": [7.4, 8.2, 8.8], "range": [1.2, 1.0, 0.8], "range_without_RPBE": [1.2, 1.0, 0.8]}}, "from_the_gas": {"about": "Of an ideal gas that is trapped at every collision, and then either leaves or takes this step, on 15 sites a nm².", "collisions_per_site_and_s_at_10_Pa": [7400.0, 6700.0, 6200.0], "log10_chance_per_collision": {"rev-vdW-DF2": [0.0, 0.0, 0.0], "r²SCAN+rVV10": [0.0, 0.0, 0.0], "optB88-vdW": [0.0, 0.0, 0.0], "RPBE": [-0.2, -0.7, -1.3], "range": [0.2, 0.7, 1.3], "range_without_RPBE": [0.0, 0.0, 0.0]}}}, "in_rev-vdW-DF2": {"apart": {"Al(C2H5)2Cl*": "Al to 1 Al; Cl to 1 Al", "Al(C2H5)2*": "Al to 4 Al; C to 1 Al", "Cl*": "Cl to 2 Al"}, "along_the_path": {"before": {"eV_against_the_top_on_the_structures_mesh": -0.09, "parting_Al1–Cl16_Å": 2.43, "bonded": "Al to 2 Al; C to 1 Al; Cl to 1 Al"}, "top": {"eV_against_the_top_on_the_structures_mesh": 0.0, "parting_Al1–Cl16_Å": 2.96, "bonded": "Al to 2 Al; C to 1 Al; Cl to 1 Al"}, "after": {"eV_against_the_top_on_the_structures_mesh": -0.36, "parting_Al1–Cl16_Å": 4.58, "bonded": "Al to 4 Al; C to 1 Al; Cl to 1 Al"}}, "at_the_top": {"bonds_to_the_slab_Å": {"Al1–Al(s)": [2.53, 2.75], "C9–Al(s)": [2.26], "Cl16–Al(s)": [2.27]}, "own_bonds_Å": {"Al1–C2": 1.98, "C2–C5": 1.53, "Al1–C9": 2.14, "C9–C12": 1.53}, "bader_charge_e": -1.33, "bader_charges_e": {"Al1": 1.08, "C2": -0.66, "C5": 0.04, "C9": -0.88, "C12": 0.02, "Cl16": -0.85}, "work_function_eV": {"clean": 3.87, "with_it": 3.92}, "largest_move_of_a_slab_atom_Å": 0.4, "wavenumbers_cm-1": "92i 47 51 69 77 87 121 133 143 157 172 225 227 244 279 326 407 493 579 597 873 901 933 940 980 984 1165 1171 1192 1212 1359 1363 1370 1398 1433 1440 1450 1459 2831 2868 2913 2923 2928 2947 2978 2979 2999 3000", "structure_Å": "Al1 0.00 0.00 2.20; C2 -0.41 -0.73 4.00; H3 -1.51 -0.73 4.13; H4 -0.13 -1.80 3.95; C5 0.28 -0.06 5.19; H6 -0.01 1.00 5.29; H7 1.37 -0.09 5.09; H8 0.02 -0.54 6.14; C9 -0.09 2.13 2.40; H10 0.74 1.91 3.11; H11 0.35 3.02 1.91; C12 -1.35 2.55 3.16; H13 -1.82 1.71 3.70; H14 -2.11 2.94 2.47; H15 -1.14 3.33 3.90; Cl16 2.94 0.25 2.44; Al(s) 0.60 -0.91 -0.08; Al(s) -0.22 1.83 0.16; Al(s) 3.20 -0.08 0.21"}}, "notes": ["No barrier was sought between the gas and its adsorbed state."], "run_times": ["a search for a fragment's poses with the learned potential PET-MAD (106 atoms): 940 s on 16 vCPUs (AMD EPYC).", "a search for a step's saddles with the learned potential PET-MAD (106 atoms): 897 s on 16 vCPUs (Intel Xeon).", "rev-vdW-DF2 search for a saddle and its ends in our DFT code, with the learned potential PET-MAD choosing the steps (106 atoms): 729 s on 16 vCPUs (Intel Xeon).", "rev-vdW-DF2 relaxation of a slab in our DFT code (90 atoms): 31 s on 16 vCPUs (AMD EPYC).", "rev-vdW-DF2 single point on a slab in our DFT code, with a search for lower electronic states, 3 runs (90 to 106 atoms): 22 to 587 s each on 16 vCPUs (AMD EPYC, Intel Xeon).", "r²SCAN+rVV10 single point on a slab in our DFT code, with a search for lower electronic states, 2 runs (90 to 106 atoms): 209 to 333 s each on 16 vCPUs (Intel Xeon).", "optB88-vdW single point on a slab in our DFT code, with a search for lower electronic states, 2 runs (90 to 106 atoms): 123 to 187 s each on 16 vCPUs (Intel Xeon).", "RPBE single point on a slab in our DFT code, with a search for lower electronic states, 2 runs (90 to 106 atoms): 78 to 205 s each on 16 vCPUs (Intel Xeon).", "searches for saddles and their ends with a learned potential, and not DFT (106 atoms): 16 s on one shared H100.", "rev-vdW-DF2 force constants of an adsorbate by finite differences in our DFT code, 3 runs (106 atoms): 621 to 1,099 s each on 16 vCPUs (AMD EPYC, Intel Xeon)."]}